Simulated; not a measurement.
{"formula": "RbMnSb", "space_group": "P4/nmm", "property": "infrared spectrum", "method": {"name": "r²SCAN+rVV10, from the harmonic vibrations at Γ and the Born charges, with those charges from Berry phases, and with the electronic permittivity in PBEsol+U (U = 3.9 eV on Mn)", "program": "dft", "known_error": "In our tests of r²SCAN on 200 measured infrared and Raman lines of 41 crystals, half of the frequencies were within 1.6% and nine in ten within 7%, soft ones worst, but no intensity was compared with a measurement; none of those tests was on a magnet."}, "notes": ["By symmetry, the optical modes are 2A1g + B1g + 3Eg, seen in Raman spectra alone; and 2A2u + 2Eu, seen in infrared spectra alone.", "Only a few kinds of bond are examined in naming a mode's motion, so it may also stretch others.", "The lines are at their harmonic, transverse frequencies. Stability away from Γ wasn't calculated. Intensities are areas, averaged over directions and for a mole of the formula as it's written. A relative one has the largest as 100, and is null where symmetry forbids the line. Brackets give the direction of the field that is absorbed. Only the main shares of the kinetic energy are given.", "The values leave out spin–orbit coupling.", "The remaining notes are on the crystal's structure and ground state.", "Without a U, the gap in r²SCAN+rVV10 of a compound with moments on an open d shell can be several times too narrow.", "With spin–orbit coupling a gap in r²SCAN+rVV10 is usually too narrow, so it needn't be nearer the real one than the gap without.", "r²SCAN+rVV10 can choose the wrong magnetic order, or give one to a crystal that really has none."], "caution": "Some of these results are doubtful; see the notes after them.", "values": {"infrared_active_lines": 4, "strongest_line_cm-1": 169, "its_intensity_km_per_mol": 224, "total_intensity_km_per_mol": 288, "highest_polar_longitudinal_frequency_cm-1": 196, "lines": [{"frequency_cm-1": 63, "symmetry": "Eg", "relative_intensity": null, "raman_active": true, "kinetic_energy": "Rb 51%, Sb 40%"}, {"frequency_cm-1": 83, "symmetry": "A1g", "relative_intensity": null, "raman_active": true, "kinetic_energy": "Rb 96%"}, {"frequency_cm-1": 86, "symmetry": "A2u (∥ c)", "relative_intensity": 14, "raman_active": false, "kinetic_energy": "Rb 67%, Sb 28%"}, {"frequency_cm-1": 88, "symmetry": "Eu (⊥ c)", "relative_intensity": 10, "raman_active": false, "kinetic_energy": "Rb 67%, Sb 19%"}, {"frequency_cm-1": 90, "symmetry": "Eg", "relative_intensity": null, "raman_active": true, "kinetic_energy": "Rb 47%, Sb 28%, Mn 25%"}, {"frequency_cm-1": 119, "symmetry": "A1g", "relative_intensity": null, "raman_active": true, "kinetic_energy": "Sb 96%"}, {"frequency_cm-1": 147, "symmetry": "B1g", "relative_intensity": null, "raman_active": true, "kinetic_energy": "Mn 100%", "motion": "stretches Mn–Sb"}, {"frequency_cm-1": 167, "symmetry": "Eg", "relative_intensity": null, "raman_active": true, "kinetic_energy": "Mn 66%, Sb 32%", "motion": "stretches Mn–Sb"}, {"frequency_cm-1": 169, "symmetry": "Eu (⊥ c)", "relative_intensity": 100, "raman_active": false, "kinetic_energy": "Mn 65%, Sb 35%", "motion": "stretches Mn–Sb"}, {"frequency_cm-1": 194, "symmetry": "A2u (∥ c)", "relative_intensity": 4, "raman_active": false, "kinetic_energy": "Mn 74%, Sb 26%", "motion": "stretches Mn–Sb"}]}, "structure": {"origin_choice": 2, "cell": {"a": 4.694, "c": 8.447}, "sites": [["Rb", "2c", 0.25, 0.25, 0.3524], ["Mn", "2a", 0.75, 0.25, 0], ["Sb", "2c", 0.25, 0.25, 0.8187]], "relaxed_in": "r²SCAN+rVV10", "starting_structure": "a measured one from the Crystallography Open Database"}, "ground_state": {"method": "r²SCAN+rVV10", "program": "dft", "energy_above_hull_meV_per_atom": 0, "magnetic_order": "antiferromagnetic"}, "notes_on_the_results": {"notes": ["HSE06 gave no electronic permittivity. The response to a field didn't converge with the k-points of our usual mesh, and no finer one was run. So PBEsol stood in for HSE06, with a U of 3.9 eV on Mn. In our tests PBEsol+U's value was 8 to 34% above HSE06's in seven magnets, and 81% in one with a narrow gap, so it doesn't compare well with another crystal's in HSE06.", "The Born charges, as means over directions and each element's atoms, are 1.11 for Rb, 1.24 for Mn and −2.34 for Sb. A line's dipole needn't follow from the mean Born charges, since their principal values run from 0.26 to 1.72 for Mn and from −2.73 to −1.57 for Sb."]}, "run_times": {"this_property": ["r²SCAN+rVV10 finite-difference Γ-point phonons with their ground state (12 atoms, 64 k-points, spin-polarised): 97 s on 16 vCPUs (Intel Xeon).", "r²SCAN+rVV10 single point with Berry-phase polarisation, 9 runs (12 atoms, 192 k-points, spin-polarised): 15 s to 1.8 min each on 16 vCPUs, summing to 6.8 min.", "HSE06 single point (12 atoms, 32 k-points, spin-polarised): 34 s on 16 vCPUs (Intel Xeon).", "HSE06 DFPT permittivity and Born charges with their ground state (12 atoms, 32 k-points, spin-polarised): 24 min on 32 vCPUs (Intel Xeon).", "PBEsol+U single point, 2 runs (12 atoms, spin-polarised): 10 s (32 k-points) and 21 s (128 k-points) on 4 vCPUs (Intel Xeon).", "PBEsol+U single point with band energies (12 atoms, 128 k-points, bands at 64 k-points, spin-polarised): 22 s on 16 vCPUs (Intel Xeon).", "PBEsol+U single point with band energies, 3 runs (12 atoms, 128 k-points, spin-polarised): from 22 s (bands at 6 k-points) to 27 s (bands at 9 k-points) on 4 vCPUs (Intel Xeon), summing to 72 s.", "PBEsol+U DFPT permittivity and Born charges with their ground state (12 atoms, 64 k-points, 300-point k-mesh for the density and further k-points of its own for the field's response, spin-polarised): 86 s on 32 vCPUs (Intel Xeon).", "Together these used 16 vCPU-hours."]}}